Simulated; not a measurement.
{"formula": "Ca3Pd2Cu", "space_group": "Pnma", "property": "electric field gradients and quadrupole couplings", "method": {"name": "r²SCAN", "program": "our DFT code", "known_error": "In our tests on 74 crystals, 83 quadrupole couplings of various elements lay typically 10% from the measured ones, and within 25% four times in five, though small ones can be far off."}, "notes": ["The gradients are for atoms at rest. Vzz is the tensor's principal value of largest size. A coupling is the size of eQVzz/h, for the isotope's tabulated quadrupole moment Q (Stone, IAEA, INDC(NDS)-0833, 2021). A site's number counts its element's sites in the structure's order."], "caution": "Some of these results are doubtful; see the notes after them.", "values": {"sites": {"Ca1": {"Vzz_1e21_V_per_m2": 1.1, "asymmetry": 0.56, "isotope": "43Ca", "quadrupole_coupling_size_MHz": 1.09, "highest_NQR_line_MHz": 0.225}, "Ca2": {"Vzz_1e21_V_per_m2": -1.62, "asymmetry": 0.52, "isotope": "43Ca", "quadrupole_coupling_size_MHz": 1.6, "highest_NQR_line_MHz": 0.334}, "Ca3": {"Vzz_1e21_V_per_m2": 2.24, "asymmetry": 0.39, "isotope": "43Ca", "quadrupole_coupling_size_MHz": 2.21, "highest_NQR_line_MHz": 0.466}, "Pd1": {"Vzz_1e21_V_per_m2": -4.1, "asymmetry": 0.82, "isotope": "105Pd", "quadrupole_coupling_size_MHz": 65.4, "highest_NQR_line_MHz": 17.8}, "Pd2": {"Vzz_1e21_V_per_m2": -4.78, "asymmetry": 0.66, "isotope": "105Pd", "quadrupole_coupling_size_MHz": 76.4, "highest_NQR_line_MHz": 21.4}, "Cu": {"Vzz_1e21_V_per_m2": 5.7, "asymmetry": 0.12, "Vzz_axis": "at 86° to its shortest bond (to Pd)", "isotope": "63Cu", "quadrupole_coupling_size_MHz": 30.3, "highest_NQR_line_MHz": 15.2}}}, "structure": {"cell": {"a": 11.613, "b": 4.232, "c": 11.493}, "sites": [["Ca", "4c", 0.0532, 0.25, 0.1226], ["Ca", "4c", 0.2092, 0.25, 0.8054], ["Ca", "4c", 0.3819, 0.25, 0.0591], ["Pd", "4c", 0.3047, 0.25, 0.5004], ["Pd", "4c", 0.4752, 0.25, 0.81], ["Cu", "4c", 0.1275, 0.25, 0.3722]], "relaxed_in": "r²SCAN", "starting_structure": "a calculated one from the Alexandria database"}, "ground_state": {"method": "r²SCAN", "program": "our DFT code", "energy_above_hull_meV_per_atom": 29, "magnetic_order": "none"}, "notes_on_the_results": {"notes": ["Among the atoms of Cu, Vzz lies along 2 different directions.", "By Löwdin's projections, Cu's d orbitals hold 9.78 electrons, and dxy + dx²−y² − (dxz + dyz)/2 − dz² is −0.01, with z along the axis of Vzz. These counts move charge from anions to cations, so they compare only between sites with like neighbours, and to about 0.03 electron. A positive imbalance makes Vzz more positive, but uneven p orbitals, which aren't counted, often outweigh it.", "The gradient at Pd1 and Pd2 is what is left of large parts that cancel. In our repeats of gradients over 0.3 × 10²¹ V/m² that passed our other checks, our DFT code's and VASP's sizes differed by over a quarter at 3 of 36 sites of Pd and 12 of 55 of Pt.", "At Ca1, Ca2, Ca3, Pd1 and Pd2, a coarser mesh of k-points may change the gradient by up to a quarter, or by 0.04 × 10²¹ V/m² where it is small.", "Where the asymmetry is near 1, Vzz's sign and axis say little."]}, "run_times": {"this_property": ["Our DFT code, r²SCAN single point with electric field gradients, 2 runs (24 atoms): 28 s (144 k-points) and 82 s (320 k-points) on 16 vCPUs.", "Our DFT code, r²SCAN single point (24 atoms, 144 k-points): 61 s on 16 vCPUs (Intel Xeon).", "Together these used 46 vCPU-minutes."]}}